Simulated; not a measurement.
{"formula": "MgZnSeS", "space_group": "P3m1", "property": "spin–orbit splittings at the band edges", "method": {"name": "r²SCAN with spin–orbit coupling", "program": "dft", "known_error": "In our tests on 11 semiconductors with no atom heavier than tellurium, r²SCAN's split-off energies were typically 5% under the measured ones (in Carrier and Wei, arXiv:cond-mat/0403409), while its gaps are usually too narrow, and its spin splittings have had only one test against measurement (Sakano et al., arXiv:1205.3005)."}, "notes": ["The bands, and so the gap, were made self-consistent with spin–orbit coupling, with no atom moved.", "The remaining notes are on the crystal's structure and ground state.", "The gap in r²SCAN is typically 20 to 30% too narrow, by our tests."], "structure": {"cell": {"a": 3.995, "c": 6.586}, "sites": [["Mg", "1a", 0, 0, 0], ["Zn", "1b", "1/3", "2/3", 0.4793], ["Se", "1b", "1/3", "2/3", 0.8512], ["S", "1a", 0, 0, 0.3727]], "relaxed_in": "r²SCAN", "starting_structure": "a calculated one from the Open Quantum Materials Database"}, "values": {"r²SCAN_gap_without_the_coupling_eV": 2.32, "r²SCAN_gap_with_the_coupling_eV": 2.22, "valence_top_at": "Γ", "conduction_bottom_at": "Γ", "valence_split_off_energy_eV": 0.27, "valence_spin_splitting_meV": 0, "valence_spin_splitting_coefficient_α_eV_Å": "under 0.05", "conduction_spin_splitting_meV": 0, "conduction_spin_splitting_coefficient_α_eV_Å": "under 0.05"}, "ground_state": {"method": "r²SCAN", "program": "dft", "energy_above_hull_meV_per_atom": 86, "magnetic_order": "none"}, "notes_on_the_results": {"notes": ["Without the coupling, the valence edge at Γ has three levels within 232 meV. With it, the second pair of levels there lies 146 meV lower than the first, and the third 408 meV lower. That fits one threefold level which the crystal field has split, with a split-off energy of 267 meV, though the levels' orbitals weren't examined.", "Without the coupling, the conduction edge isn't a threefold level that lies clear of the other bands, so it gets no split-off energy.", "Spins at the valence edge: the band's two branches lie within 1 meV of each other. Near Γ they have no splitting that is linear in k, or one with a coefficient under 0.05 eV Å. The fit gives about 0.007, which is too small to be resolved here.", "Spins at the conduction edge: the band's two branches lie within 1 meV of each other. Near Γ they have no splitting that is linear in k, or one with a coefficient under 0.05 eV Å. The fit gives about 0.017, which is too small to be resolved here."]}, "run_times": {"this_property": ["r²SCAN+SOC single point with band energies (4 atoms, 144 k-points, with a search for the band edges over many further k-points): 10 s on 16 vCPUs (AMD EPYC)."]}}